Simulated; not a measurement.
{"series": "The ions of PtBrₙ(CO), in the gas", "what_changes": "the number of Br ligands, n", "about": "These values are gathered from the members' own records, and the series may have further members that aren't given here. A pair of members is compared in the methods that have both. The methods disagree on it if two put it in opposite orders, each by more than any stated margin, and it's otherwise too close to tell if one is within that margin. Signs are counted likewise. A percentage is null where the mean size is within the margin. Agreement between methods doesn't show that they're right.", "quantities": [{"quantity": "the vertical ionisation energy, in eV", "methods_and_checks": ["Single points in PySCF, in a triple-zeta basis with diffuse functions (quadruple zeta for CCSD(T)), on ωB97X-D3(BJ) structures, with a shared spin–orbit shift and, unless the value is vertical, zero-point energy. A member may never have been made. The check that follows covers only the members that are marked as within it. On 24 measured vertical ionisation energies of transition metals' compounds (d⁰ and d¹⁰ halides and oxides, metallocenes and two carbonyls), ωB97M-V is off by a mean of 0.22 eV (2.3%), which passes the limit of 5% that was set beforehand, as do its trends."], "members": [{"member": "Pt(CO)", "note": "ωB97M-V is 0.35 eV from CCSD(T) for this value, so the main value is unsure.", "ωB97M-V": 9.01, "PBE0-D3(BJ)": 9.21, "r²SCAN-D4": 9.43, "B2GP-PLYP-D3(BJ)": 9.39, "CCSD(T)": 9.36}, {"member": "PtBr(CO)", "ωB97M-V": 9.64, "PBE0-D3(BJ)": 9.67, "r²SCAN-D4": 9.69, "B2GP-PLYP-D3(BJ)": 9.72, "CCSD(T)": 9.72}, {"member": "PtBr2(CO)", "ωB97M-V": 9.62, "PBE0-D3(BJ)": 9.32, "r²SCAN-D4": 9.12, "B2GP-PLYP-D3(BJ)": 9.34, "CCSD(T)": 9.48}], "agreement": {"margin": 0.05, "all methods": {"on_each_member's_sign": {"agree": 3, "disagree": 0}, "on_each_pair's_order": {"agree": 1, "disagree": 1, "too_close_to_tell": 1}}, "PBE0-D3(BJ) against ωB97M-V": {"on_each_member's_sign": {"agree": 3, "disagree": 0}, "on_each_pair's_order": {"agree": 2, "disagree": 0, "too_close_to_tell": 1}, "mean_difference": -0.0233, "mean_absolute_difference_as_percent_of_the_mean_size": 1.9, "mean_absolute_difference_in_changes_between_members_as_percent_of_their_mean_size": 79.4}, "r²SCAN-D4 against ωB97M-V": {"on_each_member's_sign": {"agree": 3, "disagree": 0}, "on_each_pair's_order": {"agree": 1, "disagree": 1, "too_close_to_tell": 1}, "mean_difference": -0.01, "mean_absolute_difference_as_percent_of_the_mean_size": 3.4, "mean_absolute_difference_in_changes_between_members_as_percent_of_their_mean_size": 146.0}, "B2GP-PLYP-D3(BJ) against ωB97M-V": {"on_each_member's_sign": {"agree": 3, "disagree": 0}, "on_each_pair's_order": {"agree": 1, "disagree": 0, "too_close_to_tell": 2}, "mean_difference": 0.06, "mean_absolute_difference_as_percent_of_the_mean_size": 2.6, "mean_absolute_difference_in_changes_between_members_as_percent_of_their_mean_size": 104.8}, "CCSD(T) against ωB97M-V": {"on_each_member's_sign": {"agree": 3, "disagree": 0}, "on_each_pair's_order": {"agree": 2, "disagree": 0, "too_close_to_tell": 1}, "mean_difference": 0.0967, "mean_absolute_difference_as_percent_of_the_mean_size": 2.0, "mean_absolute_difference_in_changes_between_members_as_percent_of_their_mean_size": 77.8}}}, {"quantity": "the adiabatic ionisation energy, in eV", "methods_and_checks": ["Single points in PySCF, in a triple-zeta basis with diffuse functions (quadruple zeta for CCSD(T)), on ωB97X-D3(BJ) structures, with a shared spin–orbit shift and, unless the value is vertical, zero-point energy. A member may never have been made. Each ion has the lowest form that any start reached. Other isomers weren't searched for, and may lie lower. The check that follows covers only the members that are marked as within it. On 23 measured adiabatic ionisation energies of transition metals' compounds (small oxides, carbonyls, Cp compounds and three monofluorides), ωB97M-V is off by a mean of 0.22 eV (2.9%), which passes the limit of 5% that was set beforehand, as do its trends."], "members": [{"member": "Pt(CO)", "note": "It's within the check. ωB97M-V is 0.42 eV from CCSD(T) for this value, so the main value is unsure.", "ωB97M-V": 8.88, "PBE0-D3(BJ)": 9.17, "r²SCAN-D4": 9.45, "B2GP-PLYP-D3(BJ)": 9.35, "CCSD(T)": 9.3}, {"member": "PtBr(CO)", "ωB97M-V": 9.68, "PBE0-D3(BJ)": 9.63, "r²SCAN-D4": 9.55, "B2GP-PLYP-D3(BJ)": 9.54, "CCSD(T)": 9.5}, {"member": "PtBr2(CO)", "ωB97M-V": 9.49, "PBE0-D3(BJ)": 9.26, "r²SCAN-D4": 9.12, "B2GP-PLYP-D3(BJ)": 9.3, "CCSD(T)": 9.42}], "agreement": {"margin": 0.05, "all methods": {"on_each_member's_sign": {"agree": 3, "disagree": 0}, "on_each_pair's_order": {"agree": 2, "disagree": 1}}, "PBE0-D3(BJ) against ωB97M-V": {"on_each_member's_sign": {"agree": 3, "disagree": 0}, "on_each_pair's_order": {"agree": 3, "disagree": 0}, "mean_difference": 0.00333, "mean_absolute_difference_as_percent_of_the_mean_size": 2.0, "mean_absolute_difference_in_changes_between_members_as_percent_of_their_mean_size": 65.0}, "r²SCAN-D4 against ωB97M-V": {"on_each_member's_sign": {"agree": 3, "disagree": 0}, "on_each_pair's_order": {"agree": 2, "disagree": 1}, "mean_difference": 0.0233, "mean_absolute_difference_as_percent_of_the_mean_size": 3.8, "mean_absolute_difference_in_changes_between_members_as_percent_of_their_mean_size": 117.5}, "B2GP-PLYP-D3(BJ) against ωB97M-V": {"on_each_member's_sign": {"agree": 3, "disagree": 0}, "on_each_pair's_order": {"agree": 2, "disagree": 0, "too_close_to_tell": 1}, "mean_difference": 0.0467, "mean_absolute_difference_as_percent_of_the_mean_size": 2.9, "mean_absolute_difference_in_changes_between_members_as_percent_of_their_mean_size": 82.5}, "CCSD(T) against ωB97M-V": {"on_each_member's_sign": {"agree": 3, "disagree": 0}, "on_each_pair's_order": {"agree": 3, "disagree": 0}, "mean_difference": 0.0567, "mean_absolute_difference_as_percent_of_the_mean_size": 2.4, "mean_absolute_difference_in_changes_between_members_as_percent_of_their_mean_size": 75.0}}}, {"quantity": "the adiabatic electron affinity, in eV", "methods_and_checks": ["Single points in PySCF, in a triple-zeta basis with diffuse functions (quadruple zeta for CCSD(T)), on ωB97X-D3(BJ) structures, with a shared spin–orbit shift and, unless the value is vertical, zero-point energy. A member may never have been made. Each ion has the lowest form that any start reached. Other isomers weren't searched for, and may lie lower. The check that follows covers only the members that are marked as within it. On 36 measured adiabatic electron affinities of transition metals' compounds (mostly oxides and carbonyls, with only two halides), ωB97M-V is off by a mean of 0.20 eV (9.8%), which passes the limit of 12% that was set beforehand, as do its trends."], "members": [{"member": "Pt(CO)", "ωB97M-V": 0.98, "PBE0-D3(BJ)": 1.14, "r²SCAN-D4": 1.28, "B2GP-PLYP-D3(BJ)": 1.2, "CCSD(T)": 1.19}, {"member": "PtBr(CO)", "note": "ωB97M-V is 0.42 eV from CCSD(T) for this value, so the main value is unsure. The spin–orbit shift, which is only rough for a transition metal's ions, is 0.32 eV for this value.", "ωB97M-V": 3.34, "PBE0-D3(BJ)": 3.5, "r²SCAN-D4": 3.7, "B2GP-PLYP-D3(BJ)": 3.83, "CCSD(T)": 3.77}, {"member": "PtBr2(CO)", "ωB97M-V": 3.23, "PBE0-D3(BJ)": 3.16, "r²SCAN-D4": 3.19, "B2GP-PLYP-D3(BJ)": 3.21, "CCSD(T)": 3.22}], "agreement": {"margin": 0.05, "all methods": {"on_each_member's_sign": {"agree": 3, "disagree": 0}, "on_each_pair's_order": {"agree": 3, "disagree": 0}}, "PBE0-D3(BJ) against ωB97M-V": {"on_each_member's_sign": {"agree": 3, "disagree": 0}, "on_each_pair's_order": {"agree": 3, "disagree": 0}, "mean_difference": 0.0833, "mean_absolute_difference_as_percent_of_the_mean_size": 5.2, "mean_absolute_difference_in_changes_between_members_as_percent_of_their_mean_size": 9.7}, "r²SCAN-D4 against ωB97M-V": {"on_each_member's_sign": {"agree": 3, "disagree": 0}, "on_each_pair's_order": {"agree": 3, "disagree": 0}, "mean_difference": 0.207, "mean_absolute_difference_as_percent_of_the_mean_size": 9.3, "mean_absolute_difference_in_changes_between_members_as_percent_of_their_mean_size": 16.9}, "B2GP-PLYP-D3(BJ) against ωB97M-V": {"on_each_member's_sign": {"agree": 3, "disagree": 0}, "on_each_pair's_order": {"agree": 3, "disagree": 0}, "mean_difference": 0.23, "mean_absolute_difference_as_percent_of_the_mean_size": 9.7, "mean_absolute_difference_in_changes_between_members_as_percent_of_their_mean_size": 21.6}, "CCSD(T) against ωB97M-V": {"on_each_member's_sign": {"agree": 3, "disagree": 0}, "on_each_pair's_order": {"agree": 3, "disagree": 0}, "mean_difference": 0.21, "mean_absolute_difference_as_percent_of_the_mean_size": 8.6, "mean_absolute_difference_in_changes_between_members_as_percent_of_their_mean_size": 18.6}}}, {"quantity": "the peak of the total cross section for ionisation by electrons, in Å²", "methods_and_checks": ["The binary-encounter-Bethe (BEB) model, on PySCF's Hartree–Fock orbitals with its threshold moved to DFT's ionisation energy, or on G₀W₀'s levels from ωB97X-D3(BJ). Both have core potentials beyond Ne. On 1 measured peak cross section of a transition metal's compound, BEB on Hartree–Fock's levels is off by 0.30 Å² (2.0%), but that is too few to judge."], "members": [{"member": "Pt(CO)", "BEB on Hartree–Fock's levels": 9.24, "BEB on G₀W₀'s levels": 10.7}, {"member": "PtBr(CO)", "BEB on Hartree–Fock's levels": 12.2, "BEB on G₀W₀'s levels": 13.8}, {"member": "PtBr2(CO)", "BEB on Hartree–Fock's levels": 14.9, "BEB on G₀W₀'s levels": 17.4}], "agreement": {"BEB on G₀W₀'s levels against BEB on Hartree–Fock's levels": {"on_each_member's_sign": {"agree": 3, "disagree": 0}, "on_each_pair's_order": {"agree": 3, "disagree": 0}, "mean_difference": 1.85, "mean_absolute_difference_as_percent_of_the_mean_size": 15.3, "mean_absolute_difference_in_changes_between_members_as_percent_of_their_mean_size": 18.4}}}, {"quantity": "the mean static electronic polarisability, in Å³", "methods_and_checks": ["ωB97M-V without its VV10 term, in PySCF, with all electrons in x2c-TZVPPall and diffuse functions. The polarisability is the electronic part alone, from the dipole in small static fields. The check that follows covers only the members that are marked as within it. On 16 measured polarisabilities (of hydrides, halides, three metallocenes and OsO4), ωB97M-V is off by a mean of 0.31 Å³ (3.6%), which passes the limit of 6% that was set beforehand, as do its trends."], "members": [{"member": "Pt(CO)", "ωB97M-V": 7.35}, {"member": "PtBr(CO)", "ωB97M-V": 11.0}, {"member": "PtBr2(CO)", "ωB97M-V": 14.9}]}]}